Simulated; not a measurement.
{"formula": "LiSr2InI6", "space_group": "R3", "property": "Bader charges", "method": {"name": "r²SCAN+rVV10, with Bader's analysis of the density", "program": "our DFT code", "known_error": "In our tests on over 100 crystals, our DFT code's and VASP's mean charges of an element differed by 0.01 e in the median, and by about 0.3 e at most, in perchlorates, where our DFT code's match a calculation with all the electrons."}, "notes": ["A Bader charge is not an oxidation state: in a salt it's usually smaller, and in an alloy it also counts how the atoms share the space.", "Our own script averages the atoms' charges, and gives any maximum of the density on a bond between two like atoms of a non-metal or metalloid to those atoms.", "The values leave out spin–orbit coupling.", "The remaining notes are on the crystal's structure and ground state.", "The gap of a halide in r²SCAN+rVV10 is typically 25 to 35% too narrow, by our tests."], "structure": {"cell": {"a": 8.083, "c": 22.14}, "sites": [["Li", "3a", 0, 0, 0], ["Sr", "3a", 0, 0, 0.1877], ["Sr", "3a", 0, 0, 0.6772], ["In", "3a", 0, 0, 0.4923], ["I", "9b", 0.0241, 0.35, 0.5941], ["I", "9b", 0.0387, 0.6768, 0.7531]], "relaxed_in": "r²SCAN+rVV10", "starting_structure": "a calculated one from the Alexandria database"}, "values": {"mean_charges_e": {"Li": 0.91, "Sr": 1.55, "In": 0.62, "I": -0.77}, "mean_basin_volumes_Å3": {"Li": 4.4, "Sr": 20.8, "In": 31.6, "I": 55.5}}, "ground_state": {"method": "r²SCAN+rVV10", "program": "our DFT code", "energy_above_hull_meV_per_atom": 54, "magnetic_order": "none"}, "run_times": {"this_property": ["Our DFT code, r²SCAN+rVV10 single point with Bader charges (10 atoms, 100 k-points): 53 s on 4 vCPUs (Intel Xeon)."]}}